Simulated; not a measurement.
{"title": "The residual resistivity of Al (fcc) with Re on sites of Al, 2.9 for each 100 of all its sites", "composition, at.%": {"Al": 97.1, "Re": 2.9}, "the perfect crystal": "Al (fcc), Fm-3m (225)", "series": ["The residual resistivity of Al (fcc) with Re on sites of Al", "The residual resistivity of Al (fcc) with defects, about 3 for each 100 of all the crystal's sites", "The residual resistivity of metals with Re on sites of the host, about 3 for each 100 of all the crystal's sites"], "method": "The Kubo–Greenwood formula, summed by our own script on the levels and velocities of plane-wave PAW DFT in VASP 6.6.1, in r²SCAN, PBEsol and LDA, all on structures that PBEsol relaxed at 400 eV on 2×2×2 k-points. Each method has one self-consistent run on each cell, on 8 other inequivalent k-points, at 400 eV, with a Gaussian smearing of 0.1 eV and the PBE PAW datasets Al and Re. The runs have no spin, and no moments were tried. A periodic cell conducts perfectly by itself, so each one's conductivity, as a mean over directions, was summed with an added scattering rate η of 0.1 to 0.5 eV (a Lorentzian's half width), and fitted to 1/(ρ + aη) + cη. The result is the cells' mean ρ, and the extrapolation is our own. The atoms are at rest, so it leaves out phonons, as well as grain boundaries, surfaces, spin–orbit coupling and localisation beyond the cell.", "structures found by": "Three supercells of different shapes each had 208 Al sites. In each, 6 random Al atoms were replaced by Re. Each cell was shaken and relaxed on the learned potential PET-MAD, and PBEsol then relaxed its atoms and its cell. The disorder is frozen in, and wasn't annealed. We didn't calculate whether the crystal would hold so much, or would hold it in this form, so a real film may instead have other defects, clusters or a second phase.", "our tests": "We compared about 680 of our results with about 3 defects for each 100 sites, in PBEsol, with the dilute limit by another method and program, which they needn't match exactly. In hosts with ample carriers, about 530 defects with no spin gave a median of 0.99 times that limit, with four fifths between 0.78 and 1.22 times, and all between 0.3 and 2.5. Another 70 weak scatterers, whose limit is under 5 µΩ·cm, gave 0.8 to 2.3 times, and 34 that were run with spin 0.2 to 1.9. In semimetals and other hosts with few carriers, 46 gave 0.1 to 3.3 times. That leaves out the cases that we call unresolved and ten whose guests lay in another place, and no larger amount was compared. The functionals share these errors, so their spread is no bound on them.", "lab check": "This method narrowly passed its lab check on crystals. r²SCAN (or PBEsol, for three with moments) was off by a factor of 1.32 on average, where our limit for passing is 1.35, against the measured residual resistivities of 21 crystals with 2 to 26% of vacancies or solutes. It gave 0.6 to 1.3 times the measured value, but 3.5 times for one nitride whose perfect crystal is unstable. It put in the right order all ten pairs that differ only in amount, and whose measured values differ by over 20%. None had interstitials or exchanged atoms, and none was of NiAl, TiN, Ru, Mo, Rh or Ir.", "results": {"r²SCAN": {"the residual resistivity, in µΩ·cm": 20.3, "the same from each cell alone, µΩ·cm": [20.4, 21.1, 19.3], "the same from η of 0.2 to 0.6 eV, µΩ·cm": 21.3, "the same for the perfect crystal, which should give zero, µΩ·cm": 0.0, "states at the Fermi level, per eV and atom": 0.36, "the perfect crystal's states there": 0.41}, "PBEsol": {"the residual resistivity, in µΩ·cm": 19.4, "the same from each cell alone, µΩ·cm": [20.2, 20.0, 17.9], "the same from η of 0.2 to 0.6 eV, µΩ·cm": 20.3, "the same for the perfect crystal, which should give zero, µΩ·cm": 0.1, "states at the Fermi level, per eV and atom": 0.39, "the perfect crystal's states there": 0.43}, "LDA": {"the residual resistivity, in µΩ·cm": 19.0, "the same from each cell alone, µΩ·cm": [20.0, 19.6, 17.4], "the same from η of 0.2 to 0.6 eV, µΩ·cm": 19.9, "the same for the perfect crystal, which should give zero, µΩ·cm": 0.1, "states at the Fermi level, per eV and atom": 0.39, "the perfect crystal's states there": 0.42}}, "the methods' range, as % of their mean": 7, "the resistivity over the number of defects for each 100 of all the sites, µΩ·cm": {"r²SCAN": 7.0, "PBEsol": 6.7, "LDA": 6.6}, "each element's rough share of the states at the Fermi level within the atoms' spheres, in r²SCAN, %": {"Al": 78, "Re": 22}, "the relaxed cells, in PBEsol": {"density, g/cm³": 3.28, "the perfect crystal's density, g/cm³": 2.76, "swelling over the perfect crystal with as many sites, % by volume (unsure by 0.5 points or more)": -1.5, "the largest principal strain of any cell against the perfect crystal, at equal volumes, % (unsure by up to 2 points)": 0.5, "rms move of the atoms from their sites, Å": 0.07, "shortest and typical distance from an atom of the first element to the nearest of the second, Å": {"Re–Re": [3.11, 4.4], "Re–Al": [2.62, 2.71], "Al–Al": [2.63, 2.79]}}, "the first cell": {"vectors, Å": [[4.013, -10.012, 10.023], [3.97, -7.988, -11.989], [13.971, 5.998, 0.021]], "atoms, Å": [["Al", 17.89, -4.03, -10.0], ["Al", 17.93, -5.97, -8.08], ["Al", 17.95, -7.96, -6.02], ["Al", 15.96, -11.98, -3.96], ["Al", 17.96, -10.01, -3.97], ["Al", 19.96, -8.02, -3.98], ["Al", 15.95, -14.1, -1.99], ["Al", 17.94, -12.07, -1.96], ["Al", 19.96, -10.02, -1.97], ["Al", 11.86, -6.04, -9.95], ["Al", 13.95, -4.09, -10.01], ["Al", 15.92, -1.99, -10.01], ["Al", 9.95, -9.99, -8.02], ["Al", 11.95, -8.0, -8.01], ["Al", 14.01, -5.99, -8.04], ["Al", 15.94, -4.05, -8.06], ["Al", 9.95, -11.97, -5.98], ["Al", 11.98, -9.98, -6.0], ["Al", 13.98, -7.97, -6.02], ["Al", 15.96, -6.0, -5.95], ["Al", 17.91, -4.0, -6.0], ["Al", 9.98, -14.0, -3.95], ["Al", 11.97, -11.97, -3.98], ["Al", 13.97, -9.98, -3.98], ["Al", 15.96, -8.0, -3.97], ["Al", 17.97, -6.01, -3.97], ["Al", 10.0, -16.05, -1.97], ["Al", 12.0, -13.94, -1.99], ["Al", 14.01, -12.0, -1.99], ["Al", 15.97, -10.0, -1.96], ["Al", 17.96, -8.01, -1.97], ["Al", 15.97, -12.03, 0.04], ["Al", 17.95, -10.01, 0.04], ["Al", 19.98, -8.02, 0.03], ["Al", 6.14, -8.06, -10.03], ["Al", 7.95, -5.98, -10.03], ["Al", 9.95, -4.01, -10.01], ["Al", 5.98, -10.0, -8.04], ["Al", 7.97, -8.07, -7.97], ["Al", 9.89, -6.04, -8.0], ["Al", 11.98, -4.02, -7.99], ["Al", 13.99, -2.02, -7.98], ["Al", 15.96, 0.0, -8.02], ["Al", 6.0, -11.97, -6.01], ["Al", 7.97, -9.99, -5.91], ["Al", 9.96, -8.01, -5.98], ["Al", 11.96, -6.0, -6.0], ["Al", 14.0, -3.98, -5.99], ["Al", 15.97, -1.94, -5.93], ["Al", 7.96, -12.0, -3.96], ["Al", 9.98, -9.99, -3.95], ["Al", 11.98, -7.99, -3.98], ["Al", 13.96, -5.99, -3.97], ["Al", 15.97, -4.03, -3.97], ["Al", 7.98, -14.02, -1.98], ["Al", 9.98, -11.98, -1.96], ["Al", 11.99, -9.98, -1.96], ["Al", 13.98, -7.99, -1.97], ["Al", 15.96, -6.01, -1.96], ["Al", 17.93, -3.99, -1.99], ["Al", 8.03, -16.06, 0.0], ["Al", 10.0, -14.01, 0.01], ["Al", 12.0, -11.98, 0.03], ["Al", 13.99, -10.0, 0.05], ["Al", 15.98, -8.0, 0.06], ["Al", 17.95, -6.01, 0.06], ["Al", 13.99, -12.02, 2.06], ["Al", 15.99, -10.02, 2.06], ["Al", 17.99, -8.05, 2.07], ["Al", 3.97, -8.02, -8.02], ["Al", 6.01, -6.05, -8.02], ["Al", 7.96, -3.99, -7.97], ["Al", 5.95, -7.99, -5.97], ["Al", 7.96, -5.97, -5.95], ["Al", 9.98, -3.99, -5.97], ["Al", 12.0, -1.97, -5.95], ["Al", 14.02, 0.01, -5.91], ["Al", 5.96, -9.98, -3.97], ["Al", 7.98, -7.98, -3.95], ["Al", 10.0, -5.98, -3.98], ["Al", 11.98, -3.96, -3.97], ["Al", 14.03, -1.92, -3.97], ["Al", 5.99, -12.0, -1.98], ["Al", 7.97, -10.0, -1.96], ["Al", 9.98, -7.98, -1.97], ["Al", 11.98, -5.98, -1.96], ["Al", 14.0, -3.96, -1.99], ["Al", 15.95, -1.94, -2.0], ["Al", 7.99, -12.01, 0.02], ["Al", 9.98, -9.99, 0.04], ["Al", 11.98, -7.98, 0.03], ["Al", 13.97, -5.99, 0.05], ["Al", 15.96, -3.99, 0.04], ["Al", 8.0, -14.07, 2.02], ["Al", 9.97, -12.03, 2.03], ["Al", 11.97, -10.01, 2.04], ["Al", 13.98, -8.01, 2.04], ["Al", 15.98, -6.01, 2.07], ["Al", 17.96, -4.02, 2.06], ["Al", 13.94, -10.0, 4.09], ["Al", 16.01, -8.04, 4.07], ["Al", 17.99, -6.04, 4.08], ["Al", 3.95, -6.0, -5.94], ["Al", 5.93, -4.01, -5.96], ["Al", 7.96, -1.99, -5.96], ["Al", 3.93, -7.96, -3.99], ["Al", 6.0, -5.97, -3.95], ["Al", 7.96, -3.98, -3.96], ["Al", 9.94, -1.96, -3.93], ["Al", 11.9, 0.01, -3.97], ["Al", 14.07, 1.97, -3.96], ["Al", 5.95, -7.98, -1.99], ["Al", 7.97, -5.98, -1.95], ["Al", 9.99, -3.98, -1.97], ["Al", 12.02, -1.95, -1.99], ["Al", 14.05, 0.04, -2.0], ["Al", 5.97, -10.0, 0.02], ["Al", 7.96, -8.0, 0.03], ["Al", 9.96, -5.98, 0.04], ["Al", 12.01, -3.98, 0.01], ["Al", 13.99, -1.93, 0.03], ["Al", 16.0, 0.07, 0.11], ["Al", 6.0, -12.03, 2.01], ["Al", 7.99, -10.02, 2.02], ["Al", 9.96, -7.99, 2.03], ["Al", 11.98, -6.01, 2.03], ["Al", 13.99, -4.01, 2.04], ["Al", 15.97, -2.01, 2.06], ["Al", 7.98, -12.04, 4.0], ["Al", 9.98, -10.01, 4.07], ["Al", 11.95, -8.03, 4.02], ["Al", 13.96, -6.04, 4.07], ["Al", 15.97, -4.03, 4.07], ["Al", 13.9, -8.02, 6.09], ["Al", 15.96, -6.05, 6.06], ["Al", 18.0, -4.04, 6.09], ["Al", 2.02, -4.04, -5.93], ["Al", 3.94, -4.02, -3.96], ["Al", 5.95, -1.99, -3.93], ["Al", 7.92, 0.03, -3.86], ["Al", 3.94, -6.04, -2.04], ["Al", 5.89, -3.94, -1.98], ["Al", 7.97, -2.01, -1.92], ["Al", 9.94, 0.08, -1.96], ["Al", 12.03, 1.97, -2.06], ["Al", 13.99, 3.96, -1.95], ["Al", 3.96, -8.0, 0.0], ["Al", 5.95, -5.96, 0.02], ["Al", 7.91, -3.95, 0.03], ["Al", 10.02, -1.94, 0.01], ["Al", 11.99, 0.09, 0.03], ["Al", 14.03, 2.04, 0.06], ["Al", 6.0, -8.03, 2.03], ["Al", 7.96, -5.98, 2.02], ["Al", 9.98, -4.01, 2.02], ["Al", 11.99, -2.03, 2.0], ["Al", 13.94, 0.07, 2.01], ["Al", 6.02, -10.03, 4.04], ["Al", 8.0, -8.01, 4.04], ["Al", 10.0, -6.03, 4.07], ["Al", 11.99, -4.02, 4.03], ["Al", 13.97, -1.98, 4.01], ["Al", 15.97, 0.05, 3.99], ["Al", 6.05, -11.97, 6.08], ["Al", 8.03, -10.05, 6.06], ["Al", 9.99, -8.06, 6.14], ["Al", 11.96, -6.09, 6.11], ["Al", 13.96, -4.06, 6.06], ["Al", 15.96, -2.01, 6.01], ["Al", 13.93, -6.11, 8.05], ["Al", 15.97, -4.04, 8.05], ["Al", 2.09, -3.96, -2.02], ["Al", 5.85, 0.0, -1.92], ["Al", 4.01, -3.97, -0.01], ["Al", 5.65, -1.88, -0.01], ["Al", 7.96, 0.04, -0.03], ["Al", 9.96, 1.98, 0.01], ["Al", 11.95, 3.88, 0.01], ["Al", 4.01, -6.05, 2.04], ["Al", 5.94, -3.91, 1.99], ["Al", 7.98, -1.95, 1.96], ["Al", 10.02, 0.07, 1.98], ["Al", 4.01, -8.04, 4.06], ["Al", 5.99, -5.98, 4.02], ["Al", 7.99, -3.98, 4.0], ["Al", 10.01, -1.97, 3.97], ["Al", 11.99, 0.05, 3.93], ["Al", 6.04, -8.06, 6.06], ["Al", 8.01, -6.01, 6.03], ["Al", 10.01, -4.03, 6.04], ["Al", 11.99, -2.0, 6.0], ["Al", 6.16, -10.09, 8.09], ["Al", 7.95, -7.99, 8.06], ["Al", 10.03, -6.07, 8.05], ["Al", 2.35, -1.92, 0.02], ["Al", 5.96, 1.95, -0.05], ["Al", 2.13, -3.9, 1.99], ["Al", 5.83, -0.04, 1.93], ["Al", 4.01, -3.97, 4.0], ["Al", 4.01, -6.04, 6.04], ["Al", 4.03, -8.07, 8.04], ["Al", 13.98, 5.9, 0.03], ["Re", 15.98, 0.0, -3.95], ["Re", 11.96, -8.04, 8.07], ["Re", 4.0, -2.06, -2.14], ["Re", 11.97, 1.99, 1.98], ["Re", 3.97, 0.22, 0.0], ["Re", 4.04, -2.05, 2.16]]}, "run_times": ["relaxations with the learned potential PET-MAD, and not DFT, 4 runs (208 atoms): 49 to 63 s each on 4 vCPUs (AMD EPYC).", "PBEsol relaxation, in VASP, 4 runs (208 atoms): 243 to 1,249 s each on 32 vCPUs (AMD EPYC, Intel Xeon).", "r²SCAN single point with optical matrix elements, in VASP, 6 runs (208 atoms): 614 to 2,906 s each on 32 vCPUs (AMD EPYC).", "PBEsol single point with optical matrix elements, in VASP, 6 runs (208 atoms): 307 to 901 s each on 32 vCPUs (AMD EPYC, Intel Xeon).", "LDA single point with optical matrix elements, in VASP, 6 runs (208 atoms): 200 to 1,149 s each on 32 vCPUs (AMD EPYC, Intel Xeon)."]}